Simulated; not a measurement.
{"material": "amorphous B₅₀Al₂₅Zn₂₅ oxide", "family": "silicate glasses and oxynitrides", "design": {"base": "B", "second": "Al", "second_percent": 25, "third": "Zn", "third_percent": 25, "fourth": null, "fourth_percent": 0, "nitrogen": 0}, "nominal_atomic_percent": {"Al": 10.53, "B": 21.05, "O": 57.89, "Zn": 10.53}, "method": "One cell of this glass, which learned potentials quenched from the melt and DFT then relaxed. One cell's values scatter about the glass's. Springs kept the hot anions from pairing. So fast a quench leaves more disorder than a real glass has, and the composition may really crystallise or unmix. VASP then calculated the cells in r²SCAN+rVV10 at one k-point, without spin. A cell counts as relaxed if no force is over 0.15 eV/Å. A learned potential proposes how the ions follow a strain or a field, and directions in which it slides are pinned. That can leave one cell's modulus a fifth too high. The moduli are Voigt's averages, an upper bound. Neighbours are counted within 1.32 times the cation's usual distance to its three nearest anions, and their means are over the cations. The mean bond length averages each kind of bond's median. The formation energy is from the elements' crystals and molecules, whose runs had their own cutoff and k-meshes, with no correction. The electrons' responses are plain r²SCAN's. The spectrum is of independent electrons on a finer mesh, with the empty bands raised by HSE06's shift. Tauc's line is fitted where α is 30,000 to 200,000 per cm, and no gap is given where it ends well below the cells' lowest transitions. The index is at 633 nm, from ε∞ in a finite field, with that spectrum's dispersion.", "check_against_measurements": {"summary": "Against measurements on dense films and bulk glasses of oxides and oxynitrides, this method's mean error, and its root-mean-square error in a change, were: density 1% low and 5% (45 cases); Young's modulus 18% low and 21% (29 cases); index 1% high and 3% (34 cases); dielectric constant κ 3% low and 37% (76 cases); Tauc gap 13% low and 23% (31 cases, and 1 with no value). Over amorphous materials of all sorts, they were 1% high and 2% for 50 bond lengths, and 1% high and 13% for 53 coordination numbers. No formation energy or thermal conductivity was compared.", "properties": {"density": {"bar": "met", "least_change_taken_as_resolved": "12%"}, "Young's modulus": {"bar": "missed, with an error in a change of 21% (23% among films), against a bar of 11% and 64% for predicting no change", "least_change_taken_as_resolved": "26%"}, "refractive index": {"bar": "missed, with an error in a change of 4.1% among films, against a bar of 3.5% and 19% for predicting no change", "least_change_taken_as_resolved": "7%"}, "dielectric constant κ": {"bar": "missed, with an error in a change of 37% (45% among films), against a bar of 15% and 90% for predicting no change", "least_change_taken_as_resolved": "57%"}, "Tauc gap": {"bar": "missed, with an error in a change of 23%, against a bar of 9% and 39% for predicting no change", "least_change_taken_as_resolved": "26%"}, "mean bond length": {"bar": "missed, with an error in a change of 2.7% among films, against a bar of 2% and 22% for predicting no change", "least_change_taken_as_resolved": "4%"}, "mean coordination number": {"bar": "missed, with an error in a change of 13% (15% among films), against a bar of 10% and 69% for predicting no change", "least_change_taken_as_resolved": "17%"}}}, "atoms_in_the_cell": {"Al": 11, "B": 21, "O": 59, "Zn": 11}, "density_g_per_cm3": 3.057, "youngs_modulus_gpa": 68.941, "mean_coordination": 3.721, "mean_bond_length_angstrom": 1.68, "formation_energy_ev_per_atom": -2.509, "static_dielectric_constant": 6.594, "refractive_index": 1.618, "tauc_gap_ev": 5.35, "bulk_modulus_gpa": 52.791, "shear_modulus_gpa": 26.881, "electronic_dielectric_constant": 2.58, "hse06_gap_between_levels_at_gamma_ev": 5.268, "failures": [], "structure_from_the_learned_potential": {"cubic_cell_side_angstrom": 10.589, "positions_angstrom": {"Al": [[10.136, 7.447, 2.072], [1.696, 3.214, 9.674], [8.408, 6.106, 8.778], [1.731, 3.406, 6.911], [7.032, 3.026, 9.882], [3.327, 8.107, 5.925], [8.597, 2.861, 3.493], [1.003, 2.791, 2.145], [1.637, 0.383, 7.772], [3.88, 10.368, 1.094], [5.17, 9.527, 3.703]], "B": [[6.459, 5.021, 7.831], [0.268, 5.181, 7.993], [4.208, 4.78, 7.336], [7.551, 0.45, 9.003], [9.703, 4.203, 5.663], [6.149, 9.338, 10.279], [4.315, 3.324, 0.581], [7.404, 0.732, 4.509], [2.557, 2.298, 4.282], [5.884, 9.769, 6.054], [10.271, 7.464, 7.358], [4.437, 0.563, 7.494], [0.875, 5.603, 2.384], [3.822, 7.057, 3.571], [7.16, 7.667, 2.533], [7.95, 5.316, 4.312], [3.476, 6.867, 8.615], [10.233, 9.573, 1.28], [0.751, 9.284, 5.917], [4.518, 1.651, 9.62], [7.133, 7.189, 0.278]], "O": [[5.627, 0.048, 7.125], [3.641, 6.716, 4.857], [6.579, 8.612, 3.245], [5.004, 9.144, 0.392], [10.376, 8.363, 0.515], [7.708, 1.775, 8.938], [8.946, 5.307, 5.325], [6.954, 8.886, 6.318], [8.052, 6.271, 10.521], [7.206, 1.793, 3.617], [3.822, 2.837, 4.302], [9.267, 7.611, 8.27], [3.702, 0.899, 10.364], [9.346, 3.0, 5.116], [6.841, 6.026, 4.415], [3.827, 8.397, 3.149], [5.297, 2.651, 10.313], [10.279, 8.488, 6.363], [1.006, 9.763, 8.847], [0.611, 0.028, 6.269], [6.982, 8.259, 10.035], [1.814, 8.814, 5.223], [8.447, 10.226, 8.394], [3.952, 6.173, 2.543], [5.524, 4.472, 7.025], [4.727, 3.482, 1.844], [6.971, 4.491, 8.972], [3.248, 7.731, 7.6], [1.106, 6.878, 2.878], [9.992, 2.259, 2.684], [2.384, 9.513, 1.225], [6.225, 0.09, 4.811], [3.242, 0.035, 7.196], [1.547, 4.444, 2.665], [0.175, 4.243, 6.512], [6.513, 10.571, 9.846], [9.669, 4.971, 8.632], [4.586, 1.704, 8.291], [3.18, 7.245, 9.93], [8.469, 7.332, 2.532], [8.059, 3.169, 0.694], [3.228, 4.206, 6.67], [8.133, 4.505, 3.193], [4.091, 5.657, 8.421], [10.352, 5.643, 1.569], [1.697, 2.356, 5.371], [0.573, 6.477, 7.39], [9.701, 0.001, 0.592], [8.624, 0.428, 5.021], [4.686, 0.245, 2.584], [1.594, 2.093, 8.211], [2.057, 1.78, 3.103], [6.4, 7.051, 1.439], [7.08, 6.216, 7.561], [4.735, 9.096, 5.441], [3.154, 3.629, 0.001], [10.478, 9.298, 2.611], [1.393, 4.517, 8.531], [0.693, 2.687, 0.414]], "Zn": [[10.512, 1.399, 4.981], [8.627, 9.778, 6.547], [9.475, 1.869, 0.667], [8.588, 4.913, 1.273], [9.768, 9.305, 9.402], [1.838, 8.856, 2.99], [4.29, 7.288, 0.972], [3.604, 4.433, 3.192], [6.811, 7.126, 5.86], [1.954, 8.742, 10.107], [5.202, 2.02, 3.121]]}}, "structure_relaxed_by_dft": {"cubic_cell_side_angstrom": 10.59, "positions_angstrom": {"Al": [[10.146, 7.449, 2.076], [1.693, 3.216, 9.683], [8.389, 6.096, 8.771], [1.726, 3.407, 6.924], [7.035, 3.044, 9.875], [3.334, 8.103, 5.938], [8.599, 2.861, 3.497], [1.001, 2.771, 2.151], [1.63, 0.383, 7.783], [3.88, 10.372, 1.093], [5.171, 9.529, 3.706]], "B": [[6.454, 5.025, 7.824], [0.265, 5.183, 7.984], [4.212, 4.766, 7.327], [7.549, 0.475, 8.983], [9.703, 4.218, 5.668], [6.161, 9.359, 10.28], [4.319, 3.335, 0.581], [7.407, 0.73, 4.504], [2.555, 2.286, 4.301], [5.887, 9.773, 6.061], [10.263, 7.462, 7.352], [4.433, 0.572, 7.499], [0.879, 5.595, 2.392], [3.828, 7.051, 3.58], [7.164, 7.655, 2.554], [7.955, 5.33, 4.301], [3.488, 6.854, 8.625], [10.236, 9.58, 1.284], [0.753, 9.281, 5.918], [4.525, 1.669, 9.62], [7.151, 7.203, 0.282]], "O": [[5.626, 0.054, 7.132], [3.659, 6.715, 4.872], [6.573, 8.596, 3.267], [5.011, 9.159, 0.389], [10.387, 8.362, 0.513], [7.684, 1.803, 8.902], [8.948, 5.327, 5.324], [6.957, 8.887, 6.326], [8.069, 6.285, 10.521], [7.206, 1.796, 3.61], [3.823, 2.825, 4.307], [9.254, 7.607, 8.262], [3.723, 0.912, 10.376], [9.345, 3.013, 5.116], [6.839, 6.035, 4.39], [3.833, 8.394, 3.151], [5.303, 2.677, 10.303], [10.27, 8.487, 6.35], [0.997, 9.741, 8.832], [0.612, 0.026, 6.27], [7.005, 8.283, 10.047], [1.82, 8.806, 5.233], [8.456, 10.251, 8.387], [3.943, 6.167, 2.547], [5.53, 4.45, 7.018], [4.724, 3.481, 1.851], [6.976, 4.521, 8.979], [3.256, 7.722, 7.611], [1.104, 6.87, 2.899], [9.991, 2.253, 2.689], [2.389, 9.501, 1.216], [6.227, 0.089, 4.813], [3.235, 0.041, 7.209], [1.54, 4.424, 2.675], [0.177, 4.253, 6.517], [6.523, 0.005, 9.847], [9.657, 4.973, 8.616], [4.578, 1.721, 8.288], [3.189, 7.226, 9.944], [8.48, 7.329, 2.536], [8.06, 3.168, 0.686], [3.219, 4.206, 6.664], [8.16, 4.51, 3.188], [4.11, 5.646, 8.415], [10.366, 5.648, 1.556], [1.696, 2.357, 5.391], [0.575, 6.484, 7.386], [9.693, 0.002, 0.594], [8.631, 0.426, 5.011], [4.683, 0.243, 2.587], [1.587, 2.092, 8.224], [2.039, 1.758, 3.126], [6.403, 7.056, 1.438], [7.068, 6.225, 7.542], [4.732, 9.099, 5.446], [3.154, 3.631, 10.589], [10.489, 9.293, 2.616], [1.388, 4.52, 8.543], [0.7, 2.668, 0.421]], "Zn": [[10.514, 1.406, 4.985], [8.633, 9.773, 6.544], [9.474, 1.866, 0.66], [8.601, 4.915, 1.262], [9.748, 9.293, 9.402], [1.849, 8.86, 2.998], [4.299, 7.305, 0.986], [3.587, 4.426, 3.194], [6.777, 7.13, 5.848], [1.942, 8.715, 10.101], [5.217, 2.021, 3.128]]}}, "run_times": ["melt and quench on the learned potential PET-MAD-S 1.6 (with VASP's single points, to correct its pressure), 6 runs (100 to 102 atoms): 5,306 to 8,327 s each on 4 vCPUs (AMD EPYC).", "r²SCAN+rVV10 relaxation in VASP, 6 runs (100 to 102 atoms): 410 to 2,675 s each on 16 vCPUs (AMD EPYC, Intel Xeon).", "r²SCAN response to a field in VASP, 4 runs (100 to 102 atoms): 869 to 1,534 s each on 16 vCPUs (AMD EPYC, Intel Xeon).", "r²SCAN+rVV10 force constants in VASP, 4 runs (100 to 102 atoms): 859 to 1,522 s each on 16 vCPUs (AMD EPYC, Intel Xeon).", "r²SCAN+rVV10 elastic constants in VASP, 6 runs (100 to 102 atoms): 1,603 to 2,456 s each on 16 vCPUs (AMD EPYC, Intel Xeon).", "HSE06 levels in VASP, 4 runs (100 to 102 atoms): 106 to 191 s each on 16 vCPUs (AMD EPYC, Intel Xeon).", "r²SCAN optical spectrum in VASP, 4 runs (100 to 102 atoms): 539 to 960 s each on 16 vCPUs (AMD EPYC, Intel Xeon)."]}